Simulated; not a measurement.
{"formula": "Sr2CaNpO6", "space_group": "P2_1/c", "property": "magnetic ground state among collinear orders", "method": {"name": "r²SCAN", "program": "dft", "known_error": "On compounds of Ce, Yb and the actinides in our tests, it told rightly whether a magnet has a net moment or is an antiferromagnet in 29 of 41, and gave moments to 30 of 43 that have no magnetic order."}, "notes": ["The moments are spins alone, and a site's is that within a sphere whose radius is about 0.4 of its atom's shortest bond.", "A label such as O1 counts that element's sites, in the structure's order.", "The values with spin–orbit coupling rest on a further run, with no atom moved and the spins started along c. All the others leave it out. A small change in an actinide's spin doesn't show that the coupling matters little.", "A partly filled 5f shell has several states in r²SCAN, and a calculation can end in one that is up to 0.1 eV per atom above the lowest, with another gap and another ranking of the magnetic orders.", "The moments on neptunium are the spins alone, without the orbital moment, which opposes the spin and is usually as large or larger. The real moments on neptunium, and their order, may be quite different, or they may vanish.", "r²SCAN puts the filled 5f levels of neptunium too high and the empty ones too low, so the real gap may be much wider than r²SCAN's, as it was by 1.5 to 2 eV in our tests of three dioxides.", "With spin–orbit coupling a gap in r²SCAN is usually too narrow, so it needn't be nearer the real one than the gap without."], "caution": "Some of these results are doubtful; see the notes after them.", "structure": {"cell": {"a": 5.908, "b": 6.061, "c": 10.268, "beta": 124.99}, "sites": [["Sr", "4e", 0.2355, 0.0477, 0.7479], ["Ca", "2a", 0, 0, 0], ["Np", "2d", 0.5, 0, 0.5], ["O", "4e", 0.1708, 0.1889, 0.4524], ["O", "4e", 0.2548, 0.7208, 0.4413], ["O", "4e", 0.3662, 0.0398, 0.2661]], "relaxed_in": "r²SCAN", "starting_structure": "a calculated one from the Alexandria database"}, "values": {"magnetic_order": "ferromagnetic", "kind_of_order_is_decided_in_this_method": false, "net_moment_μB_per_formula_unit": 1.0, "magnetisation_T": 0.077, "site_moments_μB": {"Np": 1.01, "O1": -0.04, "O2": -0.04, "O3": -0.04}, "with_spin_orbit": {"sizes_of_spin_moments_μB": {"Np": 0.94}, "net_spin_moment_μB_per_formula_unit": 0.95}, "without_it_on_the_same_k_points": {"sizes_of_spin_moments_μB": {"Np": 1.01}, "net_spin_moment_μB_per_formula_unit": 1.0}, "list_of_orders": [{"order": "spins opposed in all of the Np–Np pairs at 5.91 Å, half at 5.97 Å and none at 6.06 Å", "energy_meV_per_magnetic_atom": -0.1}, {"order": "spins opposed in none of the Np–Np pairs at 5.91 Å, half at 5.97 Å and all at 6.06 Å", "energy_meV_per_magnetic_atom": 0.0}, {"order": "parallel spins", "energy_meV_per_magnetic_atom": 0}, {"order": "spins opposed in none of the Np–Np pairs at 5.91 Å, half at 5.97 Å and none at 6.06 Å", "energy_meV_per_magnetic_atom": 0.0}]}, "ground_state": {"method": "r²SCAN", "program": "dft", "energy_above_hull_meV_per_atom": 0}, "notes_on_the_results": {"notes": ["By their coarse meshes of k-points, the list's energies can be several meV off.", "The lowest orders that were compared lie within 1 meV per magnetic atom of each other, so in this method the crystal would order only below about 10 K, if at all, unless other pairs of spins couple more strongly.", "The magnetic order is undecided, since the lowest states are too close to rank with confidence. One of them has opposed spins and no net moment, and the values are for another.", "No state is clearly lower than this one, of those found from nine collinear starts. The list's distances and energies, per Np, are from rougher runs with fewer k-points, on the structure relaxed from parallel spins. With the full k-points, and relaxed only where that promised a gain, the best other state lies 0.1 meV per Np lower. That is so slight that parallel spins are shown by convention. The list leaves out further states, from +0.1 up."]}}